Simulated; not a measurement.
{"formula": "CaPt2ZnSi2", "space_group": "P-3m1", "property": "electric field gradients and quadrupole couplings", "method": {"name": "r²SCAN", "program": "dft", "known_error": "These runs use's own PAW data, which differ from the ground state's."}, "notes": ["The gradients are for atoms at rest. Vzz is the tensor's principal value of largest size. A coupling is the size of eQVzz/h, for the isotope's tabulated quadrupole moment Q (Stone, IAEA, INDC(NDS)-0833, 2021).", "Spin–orbit coupling is left out, which can move the gradients at and beside Pt. In our tests it moved some heavy elements' by next to nothing, and Bi's in Bi₂Se₃ by over half.", "We haven't compared a gradient at Pt with measurement, so the known error doesn't cover it."], "caution": "Some of these results are doubtful; see the notes after them.", "structure": {"cell": {"a": 4.171, "c": 6.981}, "sites": [["Ca", "1a", 0, 0, 0], ["Pt", "2d", "1/3", "2/3", 0.3171], ["Zn", "1b", 0, 0, 0.5], ["Si", "2d", "1/3", "2/3", 0.7004]], "relaxed_in": "r²SCAN", "starting_structure": "a calculated one from the Alexandria database"}, "values": {"sites": {"Ca": {"Vzz_1e21_V_per_m2": -0.62, "asymmetry": 0.0, "isotope": "43Ca", "quadrupole_coupling_size_MHz": 0.611, "highest_NQR_line_MHz": 0.131}, "Pt": {"Vzz_1e21_V_per_m2": 14.6, "asymmetry": 0.0, "Vzz_axis": "along c (towards a neighbouring Si)"}, "Zn": {"Vzz_1e21_V_per_m2": 2.78, "asymmetry": 0.0, "isotope": "67Zn", "quadrupole_coupling_size_MHz": 8.2, "highest_NQR_line_MHz": 2.46}, "Si": {"Vzz_1e21_V_per_m2": 4.18, "asymmetry": 0.0}}}, "ground_state": {"method": "r²SCAN", "program": "dft", "energy_above_hull_meV_per_atom": 82, "magnetic_order": "none"}, "notes_on_the_results": {"notes": ["By Löwdin's projections in the DFT code, Pt's d orbitals hold 9.07 electrons, and dxy + dx²−y² − (dxz + dyz)/2 − dz² is −0.08, with z along the axis of Vzz. These counts move charge from anions to cations, so they compare only between sites with like neighbours, and to about 0.03 electron. A positive imbalance makes Vzz more positive, but uneven p orbitals, which aren't counted, often outweigh it.", "The gradient at Pt is what is left of large parts that cancel.", "At Ca, Zn and Si, a coarser mesh of k-points may change the gradient by up to a quarter, or by 0.04 × 10²¹ V/m² where it is small."]}, "run_times": {"this_property": ["r²SCAN single point with electric field gradients (6 atoms, 4,500 k-points): 48 s on 4 vCPUs (Intel Xeon).", "r²SCAN single point with electric field gradients on a coarser k-mesh as a check (6 atoms, 2,025 k-points): 35 s on 4 vCPUs (Intel Xeon).", "r²SCAN single point (6 atoms, 972 k-points): 19 s on 4 vCPUs (Intel Xeon).", "Together these used 6.8 vCPU-minutes."]}}